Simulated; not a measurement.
{"formula": "RbBaNpO4", "space_group": "I4mm", "property": "lattice thermal conductivity", "of": {"temperature_K": 300}, "method": {"name": "the phonons' Boltzmann equation by relaxation times, with three-phonon and isotope scattering but none by spins, and wave-like tunnelling between branches, on forces from r²SCAN", "program": "The DFT code and phono3py 4.13, with our own scripts for the force constants", "known_error": "In our tests near 300 K, some in PBEsol, crystals that were too anharmonic for this method or had imaginary modes came out at 0.3 to 4 times the measured value."}, "notes": ["The crystal is taken as perfectly ordered, and any mixing of its elements on one kind of site, as in a solid solution, would usually lower the conductivity, and greatly if their masses differ widely.", "An element's sites are numbered in the order in which the structure lists them.", "Np is taken as one isotope, and the defects that radioactive decay leaves in a real crystal, which lower its conductivity, are left out.", "Wavevectors q are in the reciprocal axes of the conventional cell.", "The vibrations are calculated without spin–orbit coupling, which can shift them with such heavy atoms.", "We haven't tested the vibrations of any compound of Np, Pu, Am or Cm against measurement.", "The remaining notes are on the crystal's structure and ground state.", "A partly filled 5f shell has several states in r²SCAN, and a calculation can end in one that is up to 0.1 eV per atom above the lowest, with another gap and another ranking of the magnetic orders.", "The ground state's moments on neptunium are the spins alone, without the orbital moments that spin–orbit coupling brings. The real moments on neptunium, and their order, may be quite different, or they may vanish.", "r²SCAN puts the filled 5f levels of neptunium too high and the empty ones too low, so the real gap may be much wider than r²SCAN's, as it was by 1.5 to 2 eV in our tests of three dioxides.", "With spin–orbit coupling a gap in r²SCAN is usually too narrow, so it needn't be nearer the real one than the gap without.", "r²SCAN can choose the wrong magnetic order, or give one to a crystal that really has none."], "caution": "Some of these results are doubtful; see the notes after them.", "values": {"conductivity_W_per_m_K": null}, "structure": {"cell": {"a": 4.433, "c": 13.321}, "sites": [["Rb", "2a", 0, 0, 0], ["Ba", "2a", 0, 0, 0.2912], ["Np", "2a", 0, 0, 0.6443], ["O", "2a", 0, 0, 0.4936], ["O", "2a", 0, 0, 0.7955], ["O", "4b", 0, 0.5, 0.158]], "relaxed_in": "r²SCAN", "starting_structure": "a calculated one from the Alexandria database"}, "ground_state": {"method": "r²SCAN", "program": "dft", "energy_above_hull_meV_per_atom": 0, "magnetic_order": "ferromagnetic", "kind_of_order_is_decided_in_this_method": false}, "notes_on_the_results": {"notes": ["The conductivity isn't settled, since the fitted force constants give imaginary phonons, among them one of 66i cm⁻¹ at q = (1/2, 1/2, 0) (in the Brillouin zone of I4mm), with 83% of its kinetic energy on O (40% on O2 and 32% on O3) and 16% on Ba, so the crystal is probably unstable at 0 K in this method.", "With the imaginary modes simply left out, phono3py gives 1.0 W/(m K) at 300 K, as a mean over directions, with principal values from 0.92 to 1.1. That is by relaxation times and tunnelling, and without four-phonon scattering. It may be far off, and counts as no value. In our test in DFT, five real crystals with modes of up to 110i cm⁻¹ came out at 0.3 to 1.9 times their measured conductivities.", "The forces are those of the ferromagnetic state that was calculated, at 0 K. Its spins then have less symmetry than the crystal, so the fit averages the force constants over their domains, and misses the harmonic forces by 5.6%. Heat that the spins carry is left out, and so is their scattering of phonons. That scattering would lower the lattice's part, above all where the spins are disordered. In our test at 300 K, MnF₂, MnO and MnTe, and NiO and Fe₂O₃ with a U, came out at 0.7 to 1.4 times their measured conductivities, but Cr₂O₃ at 3.4 times.", "Its harmonic spectrum, by frozen waves, isn't settled, since shifts of the atoms by about 0.003 Å changed the energy or the moments by more than harmonic forces allow. So its stability isn't known, and the same may have spoilt the numbers here.", "The remaining notes are on the crystal's structure and ground state.", "The magnetic order is undecided, since an order that lay near or below parallel spins in rougher runs has no final run on this structure.", "A distortion to a lower symmetry strains the crystal by up to 0.4% and shifts atoms by up to 0.04 Å, which is averaged out in the structure that is given."]}, "run_times": {"this_property": ["Drawing of randomly displaced supercells: 1 s on 4 vCPUs (AMD EPYC).", "r²SCAN single point, 60 runs (spin-polarised): from 2.7 min (42 atoms, 2×2×2 k-mesh) to 72 min (70 atoms, 8 k-points) on 16 vCPUs, summing to 19 h.", "r²SCAN single point, 16 runs (70 atoms, spin-polarised): from 20 min (2×2×2 k-mesh) to 3.0 h (24 k-points) on 32 vCPUs (Intel Xeon), summing to 14 h.", "r²SCAN single point, with its SCF unconverged, 14 runs (70 atoms, spin-polarised): from 14 min (2×2×2 k-mesh) to 51 min (24 k-points) on 16 vCPUs (Intel Xeon), summing to 5.3 h.", "PBEsol+U single point, 5 runs (spin-polarised): from 20 s (14 atoms, 25 k-points, light settings) to 69 s (7 atoms, 288 k-points) on 4 vCPUs, summing to 3.4 min.", "PBEsol+U single point, 2 runs (14 atoms, spin-polarised): 21 s (36 k-points) and 66 s (144 k-points) on 16 vCPUs.", "PBEsol+U search for the lowest filling of the orbitals, 2 runs (14 atoms, spin-polarised, light settings): 17 s (15 k-points) and 3.4 min (12 k-points) on 4 vCPUs (Intel Xeon).", "PBEsol+U relaxation (14 atoms, 36 k-points, spin-polarised, 8 steps): 2.0 min on 16 vCPUs (Intel Xeon).", "PBEsol+U single point with band energies (7 atoms, 288 k-points, bands at 137 k-points, spin-polarised): 29 s on 16 vCPUs (Intel Xeon).", "PBEsol+U single point with band energies, 2 runs (7 atoms, 288 k-points, spin-polarised): 61 s (bands at 43 k-points) and 68 s (bands at 15 k-points) on 4 vCPUs (Intel Xeon).", "PBEsol+U DFPT permittivity and Born charges with their ground state (7 atoms, 120 k-points, spin-polarised): 3.0 min on 16 vCPUs (Intel Xeon).", "phono3py, harmonic phonons, after a fit of force constants to given forces (7 atoms, 1,690 q-points): 20 s on 16 vCPUs (AMD EPYC).", "phono3py, phonon Boltzmann transport by relaxation times with three-phonon scattering, after a fit of force constants to given forces (7 atoms, 1,690 q-points): 2.3 min on 16 vCPUs (AMD EPYC).", "Together these used 834 vCPU-hours."]}}